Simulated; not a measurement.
{"material": "amorphous SiO₂/largely crystalline HfO₂ with an oxide layer of 50% Dy and 50% Y", "family": "dipole layers between amorphous silica and largely crystalline hafnia", "design": {"dopant": "Dy", "codopant": "Y", "share": 50}, "added_cations_1e14_per_cm2": {"Dy": 3.63, "Y": 3.63}, "method": "Learned potentials made this structure. NEP89 quenched the two films, and PET-MAD relaxed them, and then, with every mass set to 25 u, melted the middle of the stack at 5000 K, held it at 3200 K for 4.5 ps, cooled it to 1400 K in 9 ps and then to 100 K, and relaxed it. r²SCAN in our DFT code at 500 eV (PAW, Γ point, dipole correction) then relaxed it for up to 12 steps, towards 0.12 eV/Å. Atoms tagged 0 stayed where the potentials put them, and those tagged 2 moved as one body. The undoped stacks' and crystalline oxides' values were calculated beforehand in our DFT code, with the same PAW files. A threshold shift is the vacuum step of a blank, which is the same stack with a layer of HfO₂, less this stack's. The learned potential is poor for open 4f shells, so it melted Y in place of Dy, and only the DFT relaxation tells the two apart. There Dy is trivalent, with its 4f electrons held in the core, so their levels are left out of the gap.", "check_against_measurements": "This method missed its check: for six elements, differences between mean shifts were 0.32 V off, where 0.25 was allowed and predicting no change gives 0.44. That supports a large change's direction, and not its size. The other quantities are unchecked. Measured with Dy alone, in other stacks: about −0.25 V from a 1 nm cap, of which an unknown share reached the interface (Van Elshocht et al., Journal of Vacuum Science and Technology B 27, 209, 2009). Measured with Y alone, in other stacks: −0.14 V for 0.1 nm of its oxide, and −0.22 V for 0.7 nm (Zheng et al., IEEE Transactions on Electron Devices, 2022).", "limits": "There is no silicon channel, gate metal or fixed charge, and the layer was put at the interface by hand. The potentials have no explicit long-range electrostatics. PET-MAD's energies favour large dipoles more than r²SCAN's do, so it probably exaggerates differences between layers. The slab's free faces can set its gap. The melt's height is fixed by an assumed volume for each oxide, which the added thickness mostly repeats.", "note": "This is one small glass. Its step scatters from glass to glass by 0.6 to 1.2 V, depending on the layer, so only the mean of many is a prediction. A state's shares are as our DFT code divides it among the atoms, and another division would give other shares.", "caution": "Some of these results are doubtful; see the notes after them.", "zero_of_the_shifts": "The blank only adds HfO₂ to HfO₂, which should shift nothing, yet its vacuum step lies 0.26 ± 0.05 V from that of the stack with no layer, for an unknown cause. So the zero of these shifts is unsure by about that much, and those from the blank were mostly more negative than the measured ones.", "threshold_shift_of_all_cells_V": {"mean": -0.301, "standard_error": 0.07, "cells": 128, "mean_from_the_stack_with_no_layer": -0.036}, "r2SCAN": {"vacuum_step_hafnia_less_silica_eV": 0.302, "slab_gap_eV": 3.556, "highest_filled_state_shares": {"Si": 0.0, "O": 0.96, "Hf": 0.04, "Dy": 0.0, "Y": 0.0}, "lowest_empty_state_shares": {"Si": 0.1, "O": 0.64, "Hf": 0.14, "Dy": 0.05, "Y": 0.07}, "threshold_shift_V": -2.081, "largest_force_left_eV_per_angstrom": 0.708, "dopants": {"Dy": {"effective_coordination_number": 5.2, "oxygen_bond_angstrom": 2.261, "share_of_its_oxygens_on_Si": 0.45, "share_of_its_oxygens_on_Hf": 0.68}, "Y": {"effective_coordination_number": 5.59, "oxygen_bond_angstrom": 2.289, "share_of_its_oxygens_on_Si": 0.42, "share_of_its_oxygens_on_Hf": 0.63}}, "Si_O_Si_bridges": 42, "oxygens_on_one_Si": 12, "O_O_bonds": 0}, "structure_from_the_learned_potentials": {"cell_angstrom": [10.5, 10.5, 29.0], "elements": "Si O O Si O O O O O O O O O O Si O O O O Si O Si O Si O O O Si O O Si O Si Si O O O O O Si O O Si Si Si Si Si O O O O O O Si Si O O O Si Si Si Si O O O O O O Si Si O O O O O Hf O O Hf Hf O O O Hf Hf O Hf O Hf O O Hf O O O O O O O O O O Hf Hf O Hf O Hf Hf Hf O O Hf O O O O O O O O Hf O O O O O O Hf O O Hf O Hf Hf O Hf O Hf Hf Hf O O O O O Dy O Dy O O Y O O O O Dy Y O O O Dy Y Y", "tags": "01100000110010110111111101010010011001101110101111100110110000110000011012222112121222122211122222122121112111112111221112112121122211112221212211111111111111111111", "positions_angstrom": [[5.218, 5.362, 7.842], [0.438, 7.09, 11.975], [8.93, 3.491, 9.247], [4.324, 3.213, 5.953], [1.137, 1.319, 5.768], [6.629, 0.207, 5.971], [0.399, 10.289, 7.923], [4.559, 6.758, 7.283], [3.817, 2.948, 9.528], [2.65, 1.528, 12.027], [2.836, 3.386, 5.311], [2.194, 7.564, 6.499], [0.974, 8.107, 9.655], [7.838, 1.337, 8.088], [2.418, 2.364, 8.99], [8.894, 9.952, 12.481], [4.456, 1.588, 6.081], [9.196, 9.39, 9.767], [8.501, 5.872, 10.119], [9.65, 3.445, 13.285], [5.309, 5.246, 9.43], [3.91, 10.254, 9.051], [2.69, 0.785, 8.845], [5.033, 3.802, 10.117], [0.028, 6.51, 5.35], [8.369, 1.264, 10.612], [10.154, 7.907, 7.504], [1.104, 6.722, 10.558], [5.563, 3.87, 5.077], [4.366, 4.037, 7.375], [1.156, 1.763, 11.426], [4.326, 9.26, 6.13], [7.028, 4.199, 5.778], [9.476, 5.048, 9.052], [0.356, 0.408, 11.116], [3.38, 8.829, 8.495], [7.637, 2.713, 5.987], [4.328, 10.312, 10.603], [3.178, 9.636, 12.771], [1.472, 2.885, 6.047], [2.631, 6.151, 10.936], [4.458, 4.193, 11.615], [2.865, 9.595, 14.374], [0.607, 7.782, 6.18], [3.475, 5.494, 12.179], [0.201, 0.11, 6.301], [9.287, 10.472, 10.984], [2.637, 4.805, 13.373], [10.239, 3.566, 14.789], [6.91, 4.858, 12.04], [1.382, 8.945, 14.795], [1.792, 2.91, 7.639], [9.182, 0.542, 5.99], [8.226, 5.694, 11.748], [7.867, 2.273, 9.432], [9.522, 5.233, 7.4], [6.396, 2.862, 10.023], [1.283, 2.653, 10.108], [10.381, 8.952, 8.736], [7.81, 1.194, 6.486], [5.103, 0.162, 6.523], [3.623, 8.076, 7.069], [0.439, 5.498, 9.647], [9.45, 4.805, 12.457], [5.194, 0.178, 8.131], [0.514, 9.245, 5.466], [6.644, 5.122, 7.074], [0.252, 3.848, 5.574], [9.777, 5.136, 5.813], [3.892, 0.414, 12.049], [0.424, 2.604, 12.608], [8.309, 4.967, 5.091], [2.097, 9.842, 17.784], [5.421, 8.415, 22.099], [5.422, 5.696, 21.914], [1.924, 6.95, 23.496], [1.923, 5.697, 21.914], [3.637, 4.336, 20.262], [8.979, 4.417, 19.617], [5.419, 1.695, 23.488], [6.339, 6.526, 15.41], [3.669, 0.402, 23.852], [10.06, 0.511, 17.765], [7.17, 9.533, 22.384], [0.171, 4.288, 22.402], [1.918, 3.17, 22.106], [3.259, 8.187, 18.304], [7.168, 2.842, 23.922], [8.918, 1.695, 23.49], [8.921, 3.173, 22.109], [9.641, 6.631, 15.434], [5.363, 5.296, 19.624], [2.421, 1.935, 19.173], [7.17, 8.097, 23.918], [1.914, 0.446, 21.901], [8.925, 5.701, 21.92], [8.918, 0.448, 21.901], [1.923, 8.417, 22.098], [0.286, 4.554, 20.353], [0.169, 2.842, 23.923], [5.419, 0.444, 21.9], [6.633, 6.493, 18.519], [3.671, 4.285, 22.394], [1.899, 0.19, 19.77], [1.412, 7.206, 18.809], [5.948, 3.205, 16.41], [3.672, 8.098, 23.917], [2.054, 5.617, 19.873], [7.99, 6.257, 16.655], [0.976, 0.135, 16.338], [7.081, 4.382, 20.258], [3.375, 9.446, 20.09], [5.422, 6.949, 23.497], [7.55, 9.477, 20.23], [3.913, 6.734, 19.524], [1.298, 2.13, 16.566], [7.168, 0.4, 23.857], [3.674, 5.653, 23.869], [2.922, 7.038, 16.62], [8.961, 2.508, 19.036], [4.881, 4.223, 17.871], [3.672, 9.533, 22.381], [7.33, 0.067, 17.944], [4.538, 1.79, 16.853], [7.172, 5.654, 23.875], [2.537, 0.632, 14.898], [8.922, 8.42, 22.107], [0.041, 10.025, 20.181], [8.839, 0.435, 19.428], [5.421, 3.169, 22.103], [0.179, 5.654, 23.878], [1.918, 1.695, 23.489], [5.298, 3.946, 14.744], [2.998, 3.084, 17.71], [8.166, 0.561, 14.129], [9.465, 5.401, 17.978], [0.173, 9.535, 22.382], [0.166, 0.4, 23.858], [8.924, 6.952, 23.503], [6.901, 8.585, 18.598], [7.171, 4.287, 22.4], [1.74, 4.586, 18.191], [3.669, 2.843, 23.918], [0.176, 8.098, 23.916], [7.083, 9.503, 14.644], [5.102, 8.888, 17.759], [9.996, 7.877, 13.622], [5.137, 1.132, 12.759], [5.623, 10.418, 16.271], [6.97, 1.656, 15.408], [4.256, 9.028, 14.988], [9.447, 2.51, 16.753], [7.726, 4.044, 16.714], [8.091, 7.11, 12.592], [9.782, 0.632, 15.161], [4.434, 6.55, 12.986], [0.893, 6.177, 16.928], [6.188, 7.745, 13.68], [8.325, 2.483, 13.209], [2.781, 4.193, 15.919], [8.305, 8.077, 17.347], [6.138, 3.123, 12.962], [4.033, 5.809, 15.195], [1.985, 2.89, 14.465]]}, "structure_after_r2SCAN": {"cell_angstrom": [10.5, 10.5, 29.0], "elements": "Si O O Si O O O O O O O O O O Si O O O O Si O Si O Si O O O Si O O Si O Si Si O O O O O Si O O Si Si Si Si Si O O O O O O Si Si O O O Si Si Si Si O O O O O O Si Si O O O O O Hf O O Hf Hf O O O Hf Hf O Hf O Hf O O Hf O O O O O O O O O O Hf Hf O Hf O Hf Hf Hf O O Hf O O O O O O O O Hf O O O O O O Hf O O Hf O Hf Hf O Hf O Hf Hf Hf O O O O O Dy O Dy O O Y O O O O Dy Y O O O Dy Y Y", "tags": "01100000110010110111111101010010011001101110101111100110110000110000011012222112121222122211122222122121112111112111221112112121122211112221212211111111111111111111", "positions_angstrom": [[5.218, 5.362, 7.842], [0.414, 6.997, 11.903], [8.962, 3.44, 9.204], [4.324, 3.213, 5.953], [1.137, 1.319, 5.768], [6.629, 0.207, 5.971], [0.399, 10.289, 7.923], [4.559, 6.758, 7.283], [3.834, 2.912, 9.482], [2.634, 1.399, 11.985], [2.836, 3.386, 5.311], [2.194, 7.564, 6.499], [0.966, 8.094, 9.641], [7.838, 1.337, 8.088], [2.409, 2.356, 8.997], [8.774, 9.873, 12.392], [4.456, 1.588, 6.081], [9.152, 9.379, 9.713], [8.486, 5.779, 10.099], [9.685, 3.342, 13.36], [5.304, 5.228, 9.427], [3.902, 10.256, 9.024], [2.67, 0.774, 8.834], [5.041, 3.77, 10.102], [0.028, 6.51, 5.35], [8.34, 1.267, 10.614], [10.154, 7.907, 7.504], [1.1, 6.674, 10.5], [5.563, 3.87, 5.077], [4.366, 4.037, 7.375], [1.132, 1.693, 11.43], [4.326, 9.26, 6.13], [7.028, 4.199, 5.778], [9.474, 5.002, 9.038], [0.304, 0.362, 11.08], [3.38, 8.829, 8.495], [7.637, 2.713, 5.987], [4.375, 10.27, 10.539], [3.183, 9.47, 12.593], [1.472, 2.885, 6.047], [2.608, 6.051, 10.836], [4.424, 4.087, 11.583], [2.829, 9.316, 14.183], [0.607, 7.782, 6.18], [3.402, 5.362, 12.097], [0.201, 0.11, 6.301], [9.228, 10.448, 10.95], [2.543, 4.678, 13.27], [10.359, 3.595, 14.817], [6.9, 4.672, 11.981], [1.291, 8.79, 14.496], [1.792, 2.91, 7.639], [9.182, 0.542, 5.99], [8.216, 5.526, 11.726], [7.864, 2.266, 9.422], [9.522, 5.233, 7.4], [6.39, 2.836, 9.943], [1.293, 2.632, 10.139], [10.381, 8.952, 8.736], [7.81, 1.194, 6.486], [5.103, 0.162, 6.523], [3.623, 8.076, 7.069], [0.441, 5.469, 9.574], [9.442, 4.633, 12.414], [5.194, 0.178, 8.131], [0.514, 9.245, 5.466], [6.644, 5.122, 7.074], [0.252, 3.848, 5.574], [9.777, 5.136, 5.813], [3.882, 0.298, 11.984], [0.446, 2.467, 12.675], [8.309, 4.967, 5.091], [1.694, 9.352, 17.462], [4.807, 7.887, 21.697], [4.808, 5.168, 21.512], [1.31, 6.423, 23.094], [1.309, 5.169, 21.512], [3.089, 3.82, 19.649], [8.246, 4.362, 19.324], [4.805, 1.167, 23.086], [6.228, 6.225, 15.143], [3.055, -0.126, 23.45], [10.11, 0.52, 17.778], [6.556, 9.005, 21.982], [-0.443, 3.76, 22.0], [1.304, 2.642, 21.704], [2.874, 7.777, 18.06], [6.554, 2.315, 23.52], [8.304, 1.167, 23.088], [8.307, 2.646, 21.707], [9.596, 6.412, 15.058], [4.923, 4.984, 19.353], [2.132, 1.432, 18.925], [6.556, 7.569, 23.516], [1.3, -0.081, 21.499], [8.311, 5.174, 21.518], [8.304, -0.08, 21.499], [1.309, 7.889, 21.696], [-0.378, 4.179, 19.964], [-0.445, 2.314, 23.521], [4.805, -0.084, 21.498], [6.613, 6.047, 18.757], [3.057, 3.757, 21.992], [1.269, -0.243, 19.34], [1.025, 6.65, 18.308], [5.8, 2.911, 16.285], [3.058, 7.571, 23.515], [1.415, 5.113, 19.456], [8.019, 5.897, 16.14], [0.864, -0.045, 16.061], [6.417, 3.729, 19.921], [2.749, 8.986, 19.765], [4.808, 6.421, 23.095], [7.015, 9.155, 19.873], [3.391, 6.295, 19.297], [1.374, 1.844, 16.296], [6.554, -0.127, 23.455], [3.06, 5.126, 23.467], [2.657, 6.79, 16.268], [8.401, 2.347, 18.763], [4.671, 4.138, 17.5], [3.058, 9.006, 21.978], [7.122, -0.339, 17.592], [4.41, 1.525, 16.919], [6.558, 5.126, 23.472], [2.657, 0.331, 14.806], [8.308, 7.892, 21.704], [-0.574, 9.493, 19.822], [8.382, 0.182, 19.11], [4.807, 2.642, 21.701], [-0.435, 5.127, 23.476], [1.304, 1.167, 23.087], [4.925, 3.556, 14.646], [2.837, 2.756, 17.718], [8.005, 0.38, 14.115], [9.164, 4.983, 17.604], [-0.441, 9.008, 21.98], [-0.448, -0.127, 23.456], [8.31, 6.424, 23.101], [6.628, 8.091, 18.309], [6.557, 3.76, 21.998], [1.055, 3.905, 17.85], [3.055, 2.315, 23.516], [-0.438, 7.57, 23.514], [6.951, 9.279, 14.498], [4.811, 8.416, 17.553], [9.918, 7.883, 13.461], [5.122, 1.034, 12.656], [5.366, 10.128, 16.125], [6.561, 1.374, 15.107], [4.186, 8.652, 14.775], [9.833, 2.702, 17.023], [7.59, 3.751, 16.14], [8.051, 6.961, 12.496], [9.639, 0.273, 15.094], [4.348, 6.413, 12.879], [0.842, 5.596, 16.329], [6.102, 7.565, 13.485], [8.356, 2.374, 13.346], [2.565, 4.114, 15.885], [8.01, 7.632, 17.017], [6.14, 2.942, 13.005], [4.004, 5.62, 15.092], [2.22, 2.702, 14.35]]}, "notes_on_the_results": {"known_limit": "Where our DFT code holds a lanthanide's 4f shell in the core, it uses pslibrary's PAW files with an added f projector. That projector was set by agreement with VASP, so a repeat in VASP isn't wholly independent. "}, "run_times": ["melt and quench of 2 cells with the learned potential PET-MAD, 64 runs (164 atoms): 2,441 to 5,552 s each on 4 vCPUs (AMD EPYC, Intel Xeon).", "r²SCAN relaxation in our DFT code, 128 runs (164 atoms): 108 to 2,228 s each on 16 vCPUs (AMD EPYC, Intel Xeon).", "HSE06 single point in our DFT code, 4 runs (164 atoms): 458 to 1,429 s each on 16 vCPUs (AMD EPYC, Intel Xeon)."]}